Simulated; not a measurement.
{"formula": "ZrPtGe", "space_group": "Pnma", "property": "orbital make-up of the electronic states", "method": {"name": "r²SCAN, with Löwdin's projections of the states", "program": "our DFT code", "known_error": "In our tests on 61 crystals, our DFT code and VASP agreed within 0.05 eV on a centre and 1 point on a share nine times in ten, but another choice of orbitals often changes a share by 10 to 60% of itself, and typically moves a centre by 0.1 eV, or by 0.3 for an early metal's d and 0.7 for a metal's p."}, "notes": ["Our DFT code projects the states on free atoms' orbitals, made orthogonal by Löwdin's method, and our own script averages over energy, so counts and shares are approximate.", "A shell's centre is the mean energy of the middle 80% of its filled states, over all its element's atoms, and its marks are the means around their 10% and 90% points. Its count includes its share of the bonds, so a formally empty shell has one too.", "Energies are from the Fermi level, and states are counted down to −12 eV, or −17 for Zr 4d, Ge 4s and Ge 4p. A shell may have gaps between its marks, so its centre is a mean and needn't be a level. Weight in a distant band can pull a mark far out, and the centre too.", "Densities of states are of both spins, and are converged to about 5%, except beside narrow peaks and in dips. Those at the Fermi level are averaged over about 0.1 eV, so beside a steep edge they take in its tail.", "The rest of the states lies in shells that aren't named, such as most elements' outer s, or in no orbital, as between the atoms. Most metals' empty p shells aren't projected on, so their neighbours' counts and shares take in part of that weight.", "These states are calculated without spin–orbit coupling, which would split Pt 5d.", "The remaining notes are on the crystal's structure and ground state.", "A real form can lie above another if it is made at high pressure or temperature. DFT can also misrank two forms, as r²SCAN puts rutile above anatase, and hcp Co above bcc."], "values": {"filled_shells": {"Zr 4d": {"electrons_per_atom": 3.1, "centre_eV": -2.65, "lower_mark_eV": -7.1, "upper_mark_eV": -0.6}, "Pt 5d": {"electrons_per_atom": 8.9, "centre_eV": -4.17, "lower_mark_eV": -6.0, "upper_mark_eV": -2.0}, "Ge 4s": {"electrons_per_atom": 1.3, "centre_eV": -9.84, "lower_mark_eV": -11.1, "upper_mark_eV": -4.3}, "Ge 4p": {"electrons_per_atom": 3.1, "centre_eV": -3.99, "lower_mark_eV": -6.6, "upper_mark_eV": -1.1}}, "states_at_the_fermi_level_per_eV_per_atom": 0.067, "mean_states_per_eV_per_atom_in_ranges_from_the_fermi_level": {"−1.5 to 0 eV": 0.51, "−0.3 to 0 eV": 0.2, "0 to 0.3 eV": 0.086, "0 to 1.5 eV": 0.45}, "shares_at_the_fermi_level_percent": {"Zr 4d": 64, "Pt 5d": 20, "Ge 4p": 11, "Ge 4s": 1, "the rest": 5}, "states_at_the_fermi_level_per_eV_per_atom_of_its_element": {"Zr 4d": 0.13, "Pt 5d": 0.04, "Ge 4s": 0.001, "Ge 4p": 0.022}}, "structure": {"cell": {"a": 6.694, "b": 3.987, "c": 7.699}, "sites": [["Zr", "4c", 0.0271, 0.25, 0.1831], ["Pt", "4c", 0.1443, 0.25, 0.5642], ["Ge", "4c", 0.2543, 0.25, 0.8791]], "relaxed_in": "r²SCAN", "starting_structure": "a measured one from the Crystallography Open Database"}, "ground_state": {"method": "r²SCAN", "program": "our DFT code", "energy_above_hull_meV_per_atom": 58, "magnetic_order": "none"}, "notes_on_the_results": {"notes": ["Within 1.5 eV of the Fermi level the density of states, per eV and atom and averaged over about 0.1 eV, is highest (0.77) at −0.70 eV. Within 1.5 eV of the Fermi level it is lowest (0.056) at +0.05 eV.", "The remaining notes are on the crystal's structure and ground state.", "The crystal lies 58 meV per atom above another structure of this formula, one built by analogy with a form of TiPtGe, in space group F-43m."]}, "run_times": {"this_property": ["Our DFT code, r²SCAN single point with density of states (12 atoms, 270 k-points, 1,530-point k-mesh for the density of states): 34 s on 16 vCPUs (AMD EPYC)."]}}